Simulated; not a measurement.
{"film": "amorphous Si₃N₄", "guest": "In", "charge": "+1", "method": "Plane-wave PAW DFT in our DFT code, at Γ, in fixed periodic cells with one added atom of the guest. Many starts were proposed by a learned potential, and r²SCAN found every structure here, with a cutoff of 330 eV, coarse grids and a held total spin. Energies are single points at those structures, with a free spin and the program's search for lower electronic states, in r²SCAN, r²SCAN+rVV10 and PBEsol at 570 eV, and in HSE06 and DD-PBE0 at 510 eV. (The cutoffs are smooth, and the program's warnings quote their upper ends, 10% higher.) Another method may prefer another site, spin or path than r²SCAN's. DD-PBE0 is PBE0 with 1/ε∞ of exact exchange, here 0.24. A full shell with a wide gap was tested for a magnetic state only in r²SCAN. There is no spin–orbit coupling, and no thermal or zero-point term. A cell's highest filled and lowest empty Kohn–Sham levels are given where they lie at the guest, shifted for its images, which can put them outside the gap.", "cells": "The film is modelled by 6 periodic cells, with no surface, which were chosen from 32 for a low energy, a wide gap and few dangling bonds. First learned NEP potentials quenched them from the melt at a median rate of about 20 K/ps and a chosen density, with springs against gas molecules, and the learned PET-MAD-S 1.6 annealed those. r²SCAN, in an earlier build of our DFT code, then aged each by keeping whichever of over 100 local disturbances lowered it, and r²SCAN+rVV10 relaxed it to zero stress. This record uses 4 of them.", "check_against_measurements": "This film and charge haven't been checked. In the method's main check, which it missed, singly charged ions' barriers in SiO₂ and As₂Se₃ were about a quarter too low. Six looser comparisons were from 56% too low to 31% too high, and four disputed or doubtful measurements were missed by factors of 2 to 9.", "known_errors": "Cells' barriers scatter by a median 21% of their mean. A missed chain leaves a barrier too high, and a missed site too low. Searched twice as hard from another seed, 11 barriers under 2.8 eV moved by a mean of 7% (37% at worst). Higher ones are usually too high: 11 moved by a mean of 12% (39% at worst), mostly downwards. The RPA, at r²SCAN's structures, differed from 113 full shells' barriers by a mean of 4%, and VASP's r²SCAN from 14 barriers by 1%. In cells four times as large, 9 barriers at charge +1 moved by a mean of 1.4%, and 3 other saddles weren't found again. Real films have rarer and deeper traps, and other defects, than a few small cells do.", "film_alone": {"atoms_in_a_cell": {"N": 64, "Si": 48}, "density_g_per_cm3": 3.08, "r²SCAN_permittivity_at_Γ_as_a_median_of_three_cells": {"static": 8.44, "optical": 4.11}, "gap_at_Γ_eV": {"r²SCAN": 3.44, "r²SCAN+rVV10": 3.4, "PBEsol": 2.91, "HSE06": 4.31, "DD-PBE0": 4.98}, "flaws_summed_over_these_cells": {"N with 4 bonds": 14, "N with 2 bonds": 8, "Si with 5 bonds": 6}}, "definitions": "A cell's barrier is the highest top on the lowest chain of hops found that takes the guest from its lowest site to a site at least 10 Å away, and counts from the lowest site. The search, in r²SCAN, pulled the guest from the low sites in many directions, ran elastic bands between some of them, converged the saddles that mattered, and relaxed to both sides of each. The other methods were run only at the first site and r²SCAN's one or two highest tops, so they can miss their own highest. It's that atom's own barrier, with no field and no other defect. The charge is the whole cell's, and the barrier has no correction for its images. The film's strain energy is that of its atoms as they stand, with the guest taken away, over the untouched film. Its lasting change compares the last site with the first, each emptied and relaxed. Two of the film's atoms count as bonded up to 0.33 Å over their covalent radii's sum, unless both are Si, Ge, B or P and they share two or more N, O or C neighbours. A bond is listed as broken or made only if their distance also changes by over 0.5 Å, and a metal's contacts with metals, Si or Ge aren't listed.", "this_charge's_mean_energy_over_the_stablest_at_mid-gap_eV": {"r²SCAN": 0.0, "HSE06": 0.0}, "methods_spread_percent_of_r²SCAN's": 6, "methods_agree_on_the_cells'_order": true, "by_cell": {"cell 1": {"search": "5 paths that a learned potential proposed, 673 pulls (192 of them drawing together atoms of the film that had lost a bond) and 18 bands met 150 sites and 53 converged saddles, in 21,135 force calls, of which the last 7,295 gained little or nothing.", "r²SCAN": {"lowest_site": {"film's_bonds_changed": {"broken": {"Si–N": 6}, "made": {"Si–N": 9}}, "neighbours_Å": "N 2.55", "guest's_Bader_charge_e": 0.76, "cell's_moment_μB": 0, "highest_filled_level": {"over_the_film's_valence_edge_eV": -0.01, "share_on_the_guest": 0.45}, "film's_strain_energy_eV": -0.18, "atoms_within_3.6_Å_of_the_guest_xyz": "N -1.27 1.93 -1.08; N 2.02 1.66 -0.92; N 0.96 2.03 1.68; N 0.12 0.57 -2.84; N -1.44 -2.48 -0.84; N 2.50 -1.57 0.75; N 0.09 -2.62 1.69; Si -2.74 1.06 -1.24; N 1.15 -0.38 2.95; Si 1.56 2.84 0.29; Si 1.70 1.09 -2.55; Si 1.55 -1.88 2.20; N -3.30 -0.34 -0.40; Si -0.28 -3.38 0.19; Si -2.84 -1.98 0.08; Si -0.54 2.47 2.50"}, "highest_top": {"distance_from_the_lowest_site_Å": 9.2, "film's_bonds_changed_since_then": {"broken": {"Si–N": 9}, "made": {"Si–N": 6}}, "neighbours_Å": "N 2.46, N 2.56, N 2.65, N 2.68, Si 2.70, Si 2.79", "guest's_Bader_charge_e": 0.76, "cell's_moment_μB": 0, "highest_filled_level": {"over_the_film's_valence_edge_eV": 0.43, "share_on_the_guest": 0.39}, "film's_strain_energy_eV": 3.67, "atoms_within_3.6_Å_of_the_guest_xyz": "N -2.01 -0.53 1.30; N -1.06 1.51 -1.77; N 0.59 2.39 0.97; N -1.77 -1.32 -1.52; Si -0.97 -0.04 -2.52; Si 1.77 -1.15 1.82; N 1.99 1.62 -1.25; N 2.69 -0.95 0.29; N 0.23 -2.02 2.09; N 1.42 0.40 2.55; Si -2.84 -0.91 -0.23; Si 0.95 2.85 -0.64; N 0.73 -0.18 -2.99; Si -1.29 -1.36 2.65; Si 3.17 0.65 -0.33; Si 2.00 1.89 1.96; N 1.35 -2.73 -1.70; Si -0.89 2.83 1.93"}, "hops": [{"top_eV": 2.72, "top_is": "the highest point of a pull or a band, as no saddle converged", "neighbours_at_the_top_Å": "N 2.54", "next_site_eV": 0.65, "neighbours_there_Å": "N 2.59, N 2.70, N 2.71", "guest_moves_Å": 0.1, "film's_largest_move_Å": 2.5, "lesser_sites_passed": 1}, {"top_eV": 2.89, "neighbours_at_the_top_Å": "N 2.19, N 2.40, N 2.49, N 2.68", "next_site_eV": 1.72, "neighbours_there_Å": "N 2.08, N 2.17, N 2.33, Si 2.50", "guest_moves_Å": 4.5, "film's_largest_move_Å": 2.2}, {"top_eV": 2.5, "neighbours_at_the_top_Å": "N 2.09, N 2.13, N 2.18, Si 2.45", "next_site_eV": 2.04, "neighbours_there_Å": "N 2.10, N 2.19, N 2.27, Si 2.49", "guest_moves_Å": 0.3, "film's_largest_move_Å": 1.8}, {"top_eV": 3.58, "neighbours_at_the_top_Å": "N 2.23, N 2.48, Si 2.52, N 2.64, N 2.72", "next_site_eV": 3.05, "neighbours_there_Å": "N 2.09, N 2.25, N 2.48, Si 2.52", "guest_moves_Å": 3.8, "film's_largest_move_Å": 1.2, "lesser_sites_passed": 5}, {"top_eV": 4.16, "neighbours_at_the_top_Å": "N 2.07, N 2.40, N 2.57, Si 2.78", "next_site_eV": 2.62, "neighbours_there_Å": "N 2.36, N 2.52, N 2.55, N 2.61, Si 2.67, N 2.69, Si 3.13", "guest_moves_Å": 2.8, "film's_largest_move_Å": 0.7, "lesser_sites_passed": 5}, {"top_eV": 5.26, "neighbours_at_the_top_Å": "N 2.46, N 2.56, N 2.65, N 2.68, Si 2.70, Si 2.79", "next_site_eV": 3.5, "neighbours_there_Å": "N 2.09, N 2.28, Si 2.43", "guest_moves_Å": 2.4, "film's_largest_move_Å": 1.7, "lesser_sites_passed": 1}], "film's_bonds_changed_at_the_end": {"broken": {"Si–N": 10}, "made": {"Si–N": 8}}, "lasting_change_in_the_film_eV": 3.4}}, "cell 2": {"search": "3 paths that a learned potential proposed, 456 pulls (189 of them drawing together atoms of the film that had lost a bond) and 11 bands met 154 sites and 47 converged saddles, in 15,474 force calls, of which the last 7,317 gained little or nothing.", "r²SCAN": {"lowest_site": {"film's_bonds_changed": {"broken": {"Si–N": 5}, "made": {"Si–N": 4}}, "neighbours_Å": "N 2.10, N 2.15, N 2.21, N 2.49, Si 2.53", "guest's_Bader_charge_e": 1.3, "cell's_moment_μB": 0, "highest_filled_level": {"over_the_film's_valence_edge_eV": 0.3, "share_on_the_guest": 0.17}, "film's_strain_energy_eV": 4.03, "atoms_within_3.6_Å_of_the_guest_xyz": "N -1.49 -0.30 1.46; N 1.24 1.67 -0.54; N -1.05 1.00 -1.66; N -0.46 -2.44 -0.08; Si 1.94 -0.71 1.46; Si 0.12 2.19 -1.85; Si -1.62 -2.04 1.20; Si -1.22 -2.11 -1.60; N 1.01 -0.26 2.84; N -2.60 -1.11 -1.23; Si 2.44 1.08 -1.69; Si 1.39 2.80 0.69; Si -0.69 -0.65 3.15; N 0.00 -1.76 -2.83; N 2.70 -0.57 -1.91; Si -2.51 0.38 -2.19; Si 1.13 -3.19 0.07; N -0.21 3.41 0.86; Si 1.70 -1.82 -2.49; N 2.32 -2.42 1.21"}, "highest_top": {"distance_from_the_lowest_site_Å": 7.9, "film's_bonds_changed_since_then": {"broken": {"Si–N": 9}, "made": {"Si–N": 5, "Si–Si": 1}}, "neighbours_Å": "N 2.06, N 2.17, N 2.18, N 2.46, N 2.46", "guest's_Bader_charge_e": 1.7, "cell's_moment_μB": 0, "film's_strain_energy_eV": 9.44, "atoms_within_3.6_Å_of_the_guest_xyz": "N -1.72 -0.78 -0.82; N 1.37 -1.32 1.04; N 2.01 0.71 -0.46; N 0.61 -0.51 -2.33; N -1.10 -0.72 2.08; Si 2.61 -0.95 0.04; Si 1.82 0.61 -2.17; Si -1.34 -2.44 -0.96; Si 0.37 -1.86 2.29; N -2.14 1.83 -1.36; N -0.33 3.13 0.13; Si -2.60 0.26 -1.76; Si -1.95 2.54 0.15; Si -1.42 0.78 2.80; Si 1.17 -2.05 -2.33; N -1.48 -2.93 0.60; N -2.29 1.85 1.70; Si -2.32 -1.91 1.66; N 0.19 -3.12 -1.43; N 1.05 2.13 -2.49; N 0.16 1.34 3.27; N 2.64 -1.94 -1.38"}, "hops": [{"top_eV": 4.39, "top_is": "the highest point of a pull or a band, as no saddle converged", "neighbours_at_the_top_Å": "N 2.14, Si 2.39, N 2.45, N 2.53, N 2.59, Si 2.71, Si 3.06", "next_site_eV": 0.74, "neighbours_there_Å": "N 2.01, N 2.17, N 2.17, N 2.33, N 2.68", "guest_moves_Å": 6.6, "film's_largest_move_Å": 1.4, "lesser_sites_passed": 3}, {"top_eV": 2.3, "neighbours_at_the_top_Å": "N 2.01, N 2.17, N 2.23, N 2.23, N 2.67", "next_site_eV": 0.99, "neighbours_there_Å": "N 2.08, N 2.17, N 2.18, N 2.40, N 2.54", "guest_moves_Å": 1.8, "film's_largest_move_Å": 1.3, "lesser_sites_passed": 2}, {"top_eV": 4.65, "neighbours_at_the_top_Å": "N 2.06, N 2.17, N 2.18, N 2.46, N 2.46", "next_site_eV": 2.73, "neighbours_there_Å": "N 2.07, N 2.16, N 2.20, N 2.44, N 2.67, Si 3.12", "guest_moves_Å": 0.1, "film's_largest_move_Å": 2.2, "lesser_sites_passed": 1}, {"top_eV": 3.76, "neighbours_at_the_top_Å": "N 2.19, N 2.24, N 2.26, N 2.35, N 2.47, N 2.71", "next_site_eV": 2.65, "neighbours_there_Å": "N 2.21, N 2.26, N 2.29, N 2.33, N 2.36, N 2.71", "guest_moves_Å": 0.8, "film's_largest_move_Å": 1.2}, {"top_eV": 3.57, "neighbours_at_the_top_Å": "N 2.23, N 2.24, N 2.28, N 2.42, Si 2.58, N 2.68", "next_site_eV": 1.38, "neighbours_there_Å": "N 2.10, N 2.21, N 2.26, Si 2.37, N 2.61", "guest_moves_Å": 0.7, "film's_largest_move_Å": 1.4}, {"top_eV": 4.36, "neighbours_at_the_top_Å": "N 2.17, N 2.33, Si 2.42, Si 2.47, N 2.53, Si 2.56, N 2.67, N 2.73", "next_site_eV": 2.75, "neighbours_there_Å": "N 2.08, N 2.22, Si 2.51, N 2.62, N 2.67, N 2.69", "guest_moves_Å": 3.8, "film's_largest_move_Å": 1.5, "lesser_sites_passed": 1}], "film's_bonds_changed_at_the_end": {"broken": {"Si–N": 4}, "made": {"Si–N": 5}}, "lasting_change_in_the_film_eV": -1.51}}, "cell 3": {"search": "15 paths that a learned potential proposed, 326 pulls and 9 bands met 100 sites and 53 converged saddles, in 11,870 force calls, of which the last 4,677 gained little or nothing.", "r²SCAN": {"lowest_site": {"film's_bonds_changed": "none", "neighbours_Å": "N 2.32, N 2.54, N 2.60, N 2.64, Si 2.82", "guest's_Bader_charge_e": 0.78, "cell's_moment_μB": 0, "highest_filled_level": {"over_the_film's_valence_edge_eV": 0.12, "share_on_the_guest": 0.38}, "film's_strain_energy_eV": 0.83, "atoms_within_3.6_Å_of_the_guest_xyz": "N 1.28 -1.57 1.12; N -0.89 -0.33 2.35; N -2.22 -1.31 -0.26; N -0.80 -0.57 -2.45; Si 0.43 0.66 -2.71; Si 0.03 -1.82 2.18; Si 0.06 1.20 2.85; N 1.83 1.37 -2.16; Si 2.10 2.32 0.71; N 1.70 1.58 2.26; N 3.11 1.07 0.00; N 0.76 3.21 0.04; N -3.16 0.81 0.97; Si -1.83 -2.88 -0.37; Si -3.42 -0.18 -0.45; N -0.97 2.43 2.28; N 1.35 -2.29 -2.23; Si -0.24 -2.18 -2.74; N -0.76 -3.25 1.22; Si -2.68 -0.09 2.36; Si -0.72 3.41 0.89"}, "highest_top": {"distance_from_the_lowest_site_Å": 7.9, "film's_bonds_changed_since_then": {"broken": {"Si–N": 3}, "made": {"Si–N": 2}}, "neighbours_Å": "N 2.00, Si 2.28, N 2.42, N 2.53, N 2.61", "guest's_Bader_charge_e": 0.95, "cell's_moment_μB": 0, "film's_strain_energy_eV": 7.89, "atoms_within_3.6_Å_of_the_guest_xyz": "N -1.59 -1.20 0.22; Si 1.34 1.68 -0.77; N 1.50 -1.76 -0.71; N 0.34 -0.23 -2.49; N 0.68 -1.44 2.06; Si -0.69 -2.23 1.29; N 0.02 2.17 -1.71; N -0.47 2.38 1.53; Si -2.72 -0.14 0.92; Si 2.91 -0.80 -0.22; Si -0.63 1.02 -2.81; N 2.89 0.96 -0.42; Si 0.87 -1.76 -2.48; N -2.28 0.69 -2.33; N -2.13 0.22 2.57; N -3.05 1.44 0.24; Si -1.10 1.69 2.88"}, "hops": [{"top_eV": 3.53, "neighbours_at_the_top_Å": "N 2.00, N 2.38, N 2.49, N 2.49, Si 2.78, Si 3.00", "next_site_eV": 2.53, "neighbours_there_Å": "N 1.98, N 2.26, N 2.27, N 2.45, N 2.45, Si 2.69", "guest_moves_Å": 2.2, "film's_largest_move_Å": 1.2}, {"top_eV": 5.04, "neighbours_at_the_top_Å": "N 2.02, N 2.11, N 2.20, N 2.45, Si 2.58, N 2.73", "next_site_eV": 2.64, "neighbours_there_Å": "N 2.05, N 2.29, N 2.32, N 2.36, N 2.41, N 2.55, Si 2.60", "guest_moves_Å": 4.2, "film's_largest_move_Å": 0.4}, {"top_eV": 4.69, "neighbours_at_the_top_Å": "N 2.22, N 2.29, N 2.31, N 2.33, Si 2.62", "next_site_eV": 2.48, "neighbours_there_Å": "N 2.44, N 2.47, N 2.71, Si 2.77, Si 2.86", "guest_moves_Å": 2.2, "film's_largest_move_Å": 1.3, "lesser_sites_passed": 1}, {"top_eV": 6.1, "neighbours_at_the_top_Å": "N 2.00, Si 2.28, N 2.42, N 2.53, N 2.61", "next_site_eV": 4.31, "neighbours_there_Å": "N 2.12, N 2.21, N 2.33, Si 2.33", "guest_moves_Å": 4.4, "film's_largest_move_Å": 1.7, "lesser_sites_passed": 2}, {"top_eV": 5.23, "neighbours_at_the_top_Å": "N 2.17, N 2.27, N 2.30, Si 2.42, N 2.43, N 2.63", "next_site_eV": 4.17, "neighbours_there_Å": "N 2.16, N 2.24, N 2.42, N 2.43, Si 2.44, N 2.57", "guest_moves_Å": 1.2, "film's_largest_move_Å": 1.5, "lesser_sites_passed": 1}, {"top_eV": 6.03, "neighbours_at_the_top_Å": "N 2.09, N 2.17, N 2.29, N 2.37, N 2.61, Si 2.63", "next_site_eV": 3.29, "neighbours_there_Å": "N 2.00, N 2.05, N 2.07, N 2.18", "guest_moves_Å": 2.0, "film's_largest_move_Å": 2.7, "lesser_sites_passed": 1}], "film's_bonds_changed_at_the_end": {"broken": {"Si–N": 4}, "made": {"Si–N": 3, "Si–Si": 1}}, "lasting_change_in_the_film_eV": 6.01}}, "cell 4": {"search": "12 paths that a learned potential proposed, 351 pulls (108 of them drawing together atoms of the film that had lost a bond) and 13 bands met 121 sites and 51 converged saddles, in 12,329 force calls, of which the last 7,211 gained little or nothing.", "r²SCAN": {"lowest_site": {"film's_bonds_changed": {"broken": {"Si–N": 1}, "made": {"Si–N": 1}}, "neighbours_Å": "N 2.24, N 2.72", "guest's_Bader_charge_e": 0.74, "cell's_moment_μB": 0, "highest_filled_level": {"over_the_film's_valence_edge_eV": 0.27, "share_on_the_guest": 0.43}, "film's_strain_energy_eV": 0.67, "atoms_within_3.6_Å_of_the_guest_xyz": "N 0.85 -0.86 1.88; N -0.66 2.08 1.62; N 1.93 -1.97 -0.40; N 1.06 1.70 -1.95; Si 1.25 -2.30 1.14; Si -1.98 2.20 0.51; N -2.91 0.75 0.47; N 2.55 1.65 0.33; N -1.42 2.71 -0.98; Si 1.18 -2.42 -1.89; N -0.45 -2.76 -1.88; Si -0.51 2.28 -2.42; Si 1.82 2.79 -0.77; Si 2.00 0.44 -2.74; Si -0.94 1.22 3.12; N -0.13 -3.38 0.91; N 1.38 -1.18 -3.04"}, "highest_top": {"distance_from_the_lowest_site_Å": 8.9, "film's_bonds_changed_since_then": {"broken": {"Si–N": 3}, "made": {"Si–N": 1}}, "neighbours_Å": "N 2.09, N 2.12, N 2.17, N 2.21, N 2.49", "guest's_Bader_charge_e": 1.66, "cell's_moment_μB": 0, "lowest_empty_level": {"over_the_film's_valence_edge_eV": 2.27, "share_on_the_guest": 0.3}, "film's_strain_energy_eV": 6.57, "atoms_within_3.6_Å_of_the_guest_xyz": "N -0.09 2.03 -0.47; N 0.25 -2.00 -0.63; N 2.04 -0.05 0.74; N -1.44 -1.07 1.29; N 0.26 0.06 -2.47; Si -0.21 -2.39 0.93; Si -0.52 1.52 -2.17; Si 0.94 -1.50 -2.04; Si -1.22 0.13 2.58; Si 1.65 2.32 -0.24; Si 1.73 -0.72 2.31; N -1.79 1.57 1.81; N 0.40 0.18 2.96; Si -1.27 2.75 0.74; N 1.15 -2.30 2.01; Si 3.13 -0.99 -0.19; Si -3.12 -1.00 0.56; N 2.42 1.84 -1.63; N -2.15 1.38 -2.40; N 2.71 -1.11 -1.94; N -3.36 -0.63 -1.08"}, "hops": [{"top_eV": 2.76, "neighbours_at_the_top_Å": "N 2.18, N 2.29, N 2.40, Si 2.89", "next_site_eV": 0.74, "neighbours_there_Å": "N 2.52, N 2.56, N 2.61, N 2.61", "guest_moves_Å": 3.7, "film's_largest_move_Å": 0.4}, {"top_eV": 1.28, "neighbours_at_the_top_Å": "N 2.48, N 2.71, Si 3.05, Si 3.09", "next_site_eV": 0.9, "neighbours_there_Å": "N 2.47, N 2.65, N 2.71, Si 3.07, Si 3.11", "guest_moves_Å": 1.0, "film's_largest_move_Å": 1.0}, {"top_eV": 4.71, "neighbours_at_the_top_Å": "N 2.12, N 2.13, N 2.14, N 2.22", "next_site_eV": 0.86, "neighbours_there_Å": "N 2.09, N 2.14, N 2.25, N 2.25", "guest_moves_Å": 4.7, "film's_largest_move_Å": 0.6, "lesser_sites_passed": 2}, {"top_eV": 5.39, "neighbours_at_the_top_Å": "N 2.09, N 2.12, N 2.17, N 2.21, N 2.49", "next_site_eV": 4.4, "neighbours_there_Å": "N 2.04, N 2.07, N 2.18, N 2.53, N 2.68", "guest_moves_Å": 4.4, "film's_largest_move_Å": 1.3, "lesser_sites_passed": 1}, {"top_eV": 4.86, "neighbours_at_the_top_Å": "N 2.06, N 2.07, N 2.19, N 2.32, N 2.73", "next_site_eV": 4.74, "neighbours_there_Å": "N 2.10, N 2.13, N 2.49, Si 2.64, N 2.64, N 2.73, Si 2.88", "guest_moves_Å": 2.1, "film's_largest_move_Å": 0.7}], "film's_bonds_changed_at_the_end": {"broken": {"Si–N": 4}, "made": {"Si–N": 3}}, "lasting_change_in_the_film_eV": 1.83}}}, "doubts": ["Some of these results are doubtful; see the notes after them."], "notes_on_the_results": {"doubts": ["At the lowest site in cell 1, the guest binds to or undoes a flaw of the cell's own (N with 2 bonds, N with 4 bonds, Si with 5 bonds), which may hold some of the charge, and may be rarer in a real film.", "In cell 1 the guest leaves the film damaged, so a lower way probably exists, which may be a collective one.", "At the highest top in cell 2, in r²SCAN, r²SCAN+rVV10 and PBEsol, a hole lies in the film, or in a new bond between its anions.", "At the lowest site in cell 2, the guest binds to or undoes a flaw of the cell's own (N with 2 bonds, N with 4 bonds), which may hold some of the charge, and may be rarer in a real film.", "In the single step over the highest top in cell 2, one of the film's atoms moves 2.2 Å, and the guest only 0.1 Å. That may be what frees the guest, or a lower chain may avoid it.", "At the lowest site in cell 3, the guest binds to or undoes a flaw of the cell's own (N with 2 bonds), which may hold some of the charge, and may be rarer in a real film.", "In cell 3 the guest leaves the film damaged, so a lower way probably exists, which may be a collective one.", "At the lowest site in cell 4, the guest binds to or undoes a flaw of the cell's own (N with 2 bonds), which may hold some of the charge, and may be rarer in a real film.", "In cell 4 the guest leaves the film damaged, so a lower way probably exists, which may be a collective one."]}, "run_times": ["further relaxations at one charge, in r²SCAN at the searches' cutoff, in our DFT code, 4 runs (113 atoms): 323 to 470 s each on 8 vCPUs (AMD EPYC).", "a stretch of the search for hops, in r²SCAN at the searches' cutoff, in our DFT code, 16 runs (113 atoms): 2,656 to 7,434 s each on 8 vCPUs (AMD EPYC).", "searches for saddles and their ends with a learned potential, and not DFT, 8 runs (113 atoms): 383 to 647 s each on one shared H100.", "saddles from proposed paths, in r²SCAN at the searches' cutoff, in our DFT code, 4 runs (113 atoms): 1,173 to 6,605 s each on 8 vCPUs (AMD EPYC).", "bands that could complete a lower chain, in r²SCAN at the searches' cutoff, in our DFT code, 4 runs (113 atoms): 33 to 51 s each on one H100.", "a stretch of the search for hops, in r²SCAN at the searches' cutoff, in our DFT code (113 atoms): 679 s on one H100.", "single points in r²SCAN, with the search for lower states, in our DFT code, 16 runs (112 to 113 atoms): 51 to 752 s each on 8 vCPUs (AMD EPYC, AMD EPYC 9755, Intel Xeon Platinum 8259CL, Intel Xeon Platinum 8488C).", "single points in r²SCAN, then r²SCAN+rVV10, then PBEsol, with the search for lower states, in our DFT code, 9 runs (113 atoms): 47 to 286 s each on 8 vCPUs (AMD EPYC, AMD EPYC 9755, Intel Xeon).", "single points in HSE06, then DD-PBE0, with the search for lower states, in our DFT code, 8 runs (113 atoms): 12 to 22 s each on one H200.", "single points in HSE06, then DD-PBE0, with the search for lower states, in our DFT code (113 atoms): 17 s on one H100.", "relaxations of the film with the guest taken out, in r²SCAN at the searches' cutoff, in our DFT code, 4 runs (112 atoms): 110 to 295 s each on 4 vCPUs (AMD EPYC, AMD EPYC 9755)."]}